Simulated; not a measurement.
{"formula": "BaIrAl3", "space_group": "Pm-3m", "property": "orbital make-up of the electronic states", "method": {"name": "r²SCAN, with Löwdin's projections of the states", "program": "our DFT code", "known_error": "In our tests on 61 crystals, our DFT code and VASP agreed within 0.05 eV on a centre and 1 point on a share nine times in ten, but another choice of orbitals often changes a share by 10 to 60% of itself, and typically moves a centre by 0.1 eV, or by 0.3 for an early metal's d and 0.7 for a metal's p."}, "notes": ["Our DFT code projects the states on free atoms' orbitals, made orthogonal by Löwdin's method, and our own script averages over energy, so counts and shares are approximate.", "A shell's centre is the mean energy of the middle 80% of its filled states, over all its element's atoms, and its marks are the means around their 10% and 90% points. Its count includes its share of the bonds, so a formally empty shell has one too.", "Energies are from the Fermi level, and states are counted down to −12 eV, or −17 for Ba 5p and Al 3p. A shell may have gaps between its marks, so its centre is a mean and needn't be a level. Weight in a distant band can pull a mark far out, and the centre too.", "Densities of states are of both spins, and are converged to about 5%, except beside narrow peaks and in dips. Those at the Fermi level are averaged over about 0.1 eV, so beside a steep edge they take in its tail.", "The rest of the states lies in shells that aren't named, such as most elements' outer s, or in no orbital, as between the atoms. Most metals' empty p shells aren't projected on, so their neighbours' counts and shares take in part of that weight.", "The empty d shell of Ba is projected on for the shares, and not for the counts.", "The d shell of Ba is wide enough to take in part of the neighbours' states, so its weight at the Fermi level can be too high.", "These states are calculated without spin–orbit coupling, which would split Ba 5p and Ir 5d."], "caution": "The crystal's structure or ground state is in some doubt; see the notes after the results.", "values": {"filled_shells": {"Ba 5p": {"electrons_per_atom": 5.9, "centre_eV": -14.16, "lower_mark_eV": -14.3, "upper_mark_eV": -12.9}, "Ir 5d": {"electrons_per_atom": 8.3, "centre_eV": -4.49, "lower_mark_eV": -6.0, "upper_mark_eV": -3.0}, "Al 3p": {"electrons_per_atom": 2.2, "centre_eV": -3.61, "lower_mark_eV": -8.2, "upper_mark_eV": -0.9}}, "states_at_the_fermi_level_per_eV_per_atom": 0.17, "mean_states_per_eV_per_atom_in_ranges_from_the_fermi_level": {"−1.5 to 0 eV": 0.28, "−0.3 to 0 eV": 0.17, "0 to 0.3 eV": 0.27, "0 to 1.5 eV": 0.57}, "shares_at_the_fermi_level_percent": {"Ba 5d": 34, "Al 3p": 34, "Ir 5d": 22, "the rest": 9}, "states_at_the_fermi_level_per_eV_per_atom_of_its_element": {"Ba 5d": 0.3, "Ir 5d": 0.2, "Al 3p": 0.1}}, "structure": {"cell": {"a": 4.834}, "sites": [["Ba", "1a", 0, 0, 0], ["Ir", "1b", 0.5, 0.5, 0.5], ["Al", "3c", 0, 0.5, 0.5]], "relaxed_in": "r²SCAN", "starting_structure": "a calculated one from the Alexandria database"}, "ground_state": {"method": "r²SCAN", "program": "our DFT code", "energy_above_hull_meV_per_atom": 100, "magnetic_order": "none"}, "notes_on_the_results": {"notes": ["Within 1.5 eV of the Fermi level the density of states, per eV and atom and averaged over about 0.1 eV, is highest (0.80) at +1.30 eV. Within 1.5 eV of the Fermi level it is lowest (0.13) at the lower end of that range.", "The remaining notes are on the crystal's structure and ground state.", "Another structure of this formula, one from OQMD in space group Imma, lies 94 meV per atom below the crystal."]}, "run_times": {"this_property": ["Our DFT code, r²SCAN single point with density of states, 2 runs (5 atoms, 8×8×8 k-mesh, 14×14×14 k-mesh for the density of states): 17 s each on 4 vCPUs (Intel Xeon).", "Of these, the runs added for the analysis of the shells (methods run: r²SCAN) used 68 vCPU-seconds.", "Of these, the runs added for the analysis of the Fermi level (methods run: r²SCAN) used 68 vCPU-seconds.", "A calculation may also rest on runs that weren't added for it."]}}